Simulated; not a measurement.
{"formula": "CaCuMgF6", "space_group": "C2/c", "property": "orbital make-up of the electronic states", "method": {"name": "r²SCAN+U (U = 3 eV on Cu), with Löwdin's projections of the states", "program": "our DFT code", "known_error": "In our tests on eleven compounds of Cr to Ni, VASP's U, which acts on other orbitals than our DFT code's, gave the d states 1 to 9 points more of the valence edge, in one made the lowest empty state another band's, and moved the d states' centre up by up to 0.4 eV and the anion's p down by up to 0.6 in the five where those were compared, while another choice of orbitals often changes a share by 10 to 60% of itself."}, "notes": ["Our DFT code projects the states on free atoms' orbitals, made orthogonal by Löwdin's method, and our own script averages over energy, so counts and shares are approximate.", "A shell's centre is the mean energy of the middle 80% of its filled states, over all its element's atoms, and its marks are the means around their 10% and 90% points. Its count includes its share of the bonds, so a formally empty shell has one too.", "What a shell has below the lowest energy that is counted, as in the 2s bands of N, O and F, is left out, so its count can be short.", "Energies are from the valence-band top, and states are counted down to −12 eV. A shell may have gaps between its marks, so its centre is a mean and needn't be a level. Weight in a distant band can pull a mark far out, and the centre too.", "The U lowers the filled states of the shell that it acts on and raises the empty ones, so these figures depend on its size.", "The shares of the highest filled and the lowest empty state are means over any states that are degenerate with them. Those within 0.3 eV can differ, since a flatter band nearby can outweigh that state.", "The rest of the states lies in shells that aren't named, such as most elements' outer s, or in no orbital, as between the atoms. Most metals' empty p shells aren't projected on, so their neighbours' counts and shares take in part of that weight.", "The empty d shell of Ca is projected on for the shares, and not for the counts.", "The d shell of Ca is wide enough to take in part of the neighbours' states, so its weight in the filled states can be too high.", "The remaining notes are on the crystal's structure and ground state.", "In our tests on five chlorides and bromides, the gap in r²SCAN with a U was up to 1.5 eV too narrow. We have tested no fluoride, whose gap may be several eV too narrow.", "r²SCAN+U can choose the wrong magnetic order, or give one to a crystal that really has none.", "With a U, an order of the d orbitals can distort a crystal far more than it really does."], "caution": "The crystal's structure or ground state is in some doubt; see the notes after the results.", "structure": {"cell": {"a": 5.108, "b": 9.158, "c": 9.752, "beta": 91.2}, "sites": [["Ca", "4a", 0, 0, 0], ["Cu", "4e", 0, 0.3341, 0.25], ["Mg", "4e", 0, 0.6648, 0.25], ["F", "8f", 0.1496, 0.4918, 0.6379], ["F", "8f", 0.1825, 0.1758, 0.134], ["F", "8f", 0.1824, 0.1759, 0.6442]], "relaxed_in": "r²SCAN+U (U = 3 eV on Cu)", "starting_structure": "a calculated one from the Alexandria database"}, "values": {"filled_shells": {"Cu 3d": {"electrons_per_atom": 9.1, "centre_eV": -3.02, "lower_mark_eV": -5.2, "upper_mark_eV": -0.8}, "F 2p": {"electrons_per_atom": 5.8, "centre_eV": -2.99, "lower_mark_eV": -4.6, "upper_mark_eV": -1.7}}, "shares_within_0.3_eV_of_the_valence_band_top_percent": {"Cu 3d": 56, "F 2p": 41, "Ca 3d": 1, "the rest": 2}, "shares_within_0.3_eV_of_the_conduction_band_bottom_percent": {"Cu 3d": 81, "F 2p": 16, "Ca 3d": 1, "the rest": 3}, "shares_of_the_highest_filled_state_percent": {"Cu 3d": 54, "F 2p": 44, "the rest": 2}, "shares_of_the_lowest_empty_state_percent": {"Cu 3d": 81, "F 2p": 15, "Ca 3d": 1, "the rest": 3}, "other_spins_edge_below_the_valence_band_top_eV": 0.55, "other_spins_edge_above_the_conduction_band_bottom_eV": 2.98, "top_and_bottom_have_opposite_spins": false}, "ground_state": {"method": "r²SCAN+U", "program": "our DFT code", "energy_above_hull_meV_per_atom": 46, "magnetic_order": "ferromagnetic", "kind_of_order_is_decided_in_this_method": false}, "notes_on_the_results": {"notes": ["The remaining notes are on the crystal's structure and ground state.", "The crystal's relaxation began in space group P-31c with 18 atoms in the primitive cell, and didn't keep that symmetry.", "The magnetic order is undecided, since the lowest states are too close to rank with confidence.", "The gap depends on the order: in r²SCAN+U and on the same k-points, another state, with opposed spins and no net moment, has a gap that is 0.05 eV wider.", "The electrons with a U may settle in several states, and this is the lowest that a search found in this cell."]}, "run_times": {"this_property": ["Our DFT code, r²SCAN+U single point with density of states, 2 runs (18 atoms, 108 k-points, 1,014-point k-mesh for the density of states, spin-polarised): 71 to 80 s each on 16 vCPUs (AMD EPYC).", "Of these, the runs added for the analysis of the shells (methods run: r²SCAN+U) used 21 vCPU-minutes.", "Of these, the runs added for the analysis of the band edges (methods run: r²SCAN+U) used 19 vCPU-minutes.", "A calculation may also rest on runs that weren't added for it."]}}